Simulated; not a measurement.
{"material": "amorphous Al₆₉Li₃₁ oxide", "family": "silicate glasses and oxynitrides", "design": {"base": "Al", "second": "Li", "second_percent": 31, "third": null, "third_percent": 0, "fourth": null, "fourth_percent": 0, "nitrogen": 0}, "nominal_atomic_percent": {"Al": 31.51, "Li": 14.16, "O": 54.34}, "method": "One cell of this glass, which learned potentials quenched from the melt and DFT then relaxed. One cell's values scatter about the glass's. Springs kept the hot anions from pairing. So fast a quench leaves more disorder than a real glass has, and the composition may really crystallise or unmix. VASP then calculated the cells in r²SCAN+rVV10 at one k-point, without spin. A cell counts as relaxed if no force is over 0.15 eV/Å. A learned potential proposes how the ions follow a strain or a field, and directions in which it slides are pinned. That can leave one cell's modulus a fifth too high. The moduli are Voigt's averages, an upper bound. Neighbours are counted within 1.32 times the cation's usual distance to its three nearest anions, and their means are over the cations. The mean bond length averages each kind of bond's median. The formation energy is from the elements' crystals and molecules, whose runs had their own cutoff and k-meshes, with no correction. The electrons' responses are plain r²SCAN's. The spectrum is of independent electrons on a finer mesh, with the empty bands raised by HSE06's shift. Tauc's line is fitted where α is 30,000 to 200,000 per cm, and no gap is given where it ends well below the cells' lowest transitions. The index is at 633 nm, from ε∞ in a finite field, with that spectrum's dispersion.", "check_against_measurements": {"summary": "Against measurements on dense films and bulk glasses of oxides and oxynitrides, this method's mean error, and its root-mean-square error in a change, were: density 1% low and 5% (45 cases); Young's modulus 18% low and 21% (29 cases); index 1% high and 3% (34 cases); dielectric constant κ 3% low and 37% (76 cases); Tauc gap 13% low and 23% (31 cases, and 1 with no value). Over amorphous materials of all sorts, they were 1% high and 2% for 50 bond lengths, and 1% high and 13% for 53 coordination numbers. No formation energy or thermal conductivity was compared.", "properties": {"density": {"bar": "met", "least_change_taken_as_resolved": "12%"}, "Young's modulus": {"bar": "missed, with an error in a change of 21% (23% among films), against a bar of 11% and 64% for predicting no change", "least_change_taken_as_resolved": "26%"}, "refractive index": {"bar": "missed, with an error in a change of 4.1% among films, against a bar of 3.5% and 19% for predicting no change", "least_change_taken_as_resolved": "7%"}, "dielectric constant κ": {"bar": "missed, with an error in a change of 37% (45% among films), against a bar of 15% and 90% for predicting no change", "least_change_taken_as_resolved": "57%"}, "Tauc gap": {"bar": "missed, with an error in a change of 23%, against a bar of 9% and 39% for predicting no change", "least_change_taken_as_resolved": "26%"}, "mean bond length": {"bar": "missed, with an error in a change of 2.7% among films, against a bar of 2% and 22% for predicting no change", "least_change_taken_as_resolved": "4%"}, "mean coordination number": {"bar": "missed, with an error in a change of 13% (15% among films), against a bar of 10% and 69% for predicting no change", "least_change_taken_as_resolved": "17%"}}}, "atoms_in_the_cell": {"Al": 32, "Li": 14, "O": 55}, "density_g_per_cm3": 2.837, "youngs_modulus_gpa": 118.354, "mean_coordination": 4.304, "mean_bond_length_angstrom": 1.836, "formation_energy_ev_per_atom": -3.019, "static_dielectric_constant": 11.035, "refractive_index": 1.644, "tauc_gap_ev": 5.336, "bulk_modulus_gpa": 97.167, "shear_modulus_gpa": 45.627, "electronic_dielectric_constant": 2.662, "hse06_gap_between_levels_at_gamma_ev": 5.474, "failures": [], "structure_from_the_learned_potential": {"cubic_cell_side_angstrom": 10.262, "positions_angstrom": {"Al": [[7.479, 3.272, 0.569], [6.632, 8.117, 2.559], [6.573, 10.16, 4.8], [8.752, 4.701, 3.103], [6.523, 5.823, 7.83], [3.367, 6.339, 8.243], [9.922, 6.327, 7.862], [4.162, 4.764, 2.948], [9.222, 2.01, 4.531], [5.898, 6.918, 4.815], [7.827, 0.875, 2.426], [9.605, 7.687, 1.928], [6.064, 2.954, 8.097], [7.926, 7.966, 7.134], [4.309, 1.127, 6.77], [4.046, 9.222, 9.162], [1.278, 6.864, 9.925], [4.511, 4.414, 10.05], [8.281, 4.249, 6.098], [2.982, 5.878, 5.237], [1.801, 0.757, 4.942], [7.84, 0.268, 7.642], [4.26, 9.53, 1.412], [1.273, 5.077, 2.105], [0.674, 2.162, 2.313], [9.468, 1.106, 10.064], [1.586, 8.336, 3.745], [1.558, 9.639, 0.948], [7.255, 9.127, 10.248], [0.034, 1.803, 7.162], [4.934, 2.168, 1.839], [2.712, 3.438, 7.494]], "Li": [[1.677, 7.88, 6.54], [0.148, 3.936, 9.837], [6.463, 5.678, 1.966], [6.328, 2.911, 4.384], [4.143, 8.651, 6.166], [4.067, 9.267, 3.772], [2.638, 3.209, 4.478], [9.984, 6.771, 5.129], [8.398, 6.011, 10.236], [3.811, 6.885, 1.038], [4.109, 1.507, 4.042], [2.26, 2.39, 0.046], [9.504, 9.321, 5.271], [0.673, 4.429, 5.347]], "O": [[4.576, 5.823, 4.347], [3.613, 6.886, 6.582], [9.943, 5.977, 2.548], [4.962, 8.069, 2.088], [4.719, 3.148, 3.325], [2.441, 4.394, 6.032], [10.032, 3.522, 3.757], [4.371, 2.687, 7.67], [9.63, 7.827, 6.711], [6.614, 1.377, 7.905], [7.591, 9.031, 8.551], [2.056, 6.211, 1.076], [1.228, 2.655, 8.088], [3.299, 7.652, 9.489], [1.604, 6.878, 4.731], [5.479, 8.631, 4.777], [5.5, 9.417, 10.237], [2.365, 9.374, 4.96], [2.795, 1.714, 5.991], [10.125, 8.54, 3.39], [6.829, 4.221, 7.118], [7.047, 6.729, 3.485], [1.014, 3.54, 1.284], [1.442, 6.807, 8.103], [9.458, 0.717, 8.29], [0.428, 8.295, 0.552], [6.223, 3.718, 9.674], [7.549, 1.457, 4.269], [9.494, 1.294, 2.83], [7.743, 9.612, 6.111], [7.688, 4.37, 4.47], [5.115, 5.878, 8.809], [0.732, 0.935, 0.742], [3.065, 10.062, 0.121], [0.148, 0.867, 5.551], [8.231, 0.172, 0.662], [10.114, 5.8, 9.628], [4.76, 5.264, 1.376], [7.18, 9.651, 3.106], [8.05, 6.5, 8.378], [4.008, 2.835, 0.538], [2.467, 8.973, 2.325], [3.044, 4.628, 8.869], [8.918, 2.739, 10.049], [7.865, 7.82, 1.163], [1.928, 1.653, 3.447], [2.462, 4.775, 3.384], [5.271, 0.954, 5.346], [4.079, 9.867, 7.589], [6.722, 2.094, 1.65], [4.557, 0.584, 2.481], [6.657, 6.882, 6.401], [9.661, 5.256, 6.445], [7.886, 4.636, 1.561], [9.034, 2.674, 6.269]]}}, "structure_relaxed_by_dft": {"cubic_cell_side_angstrom": 10.251, "positions_angstrom": {"Al": [[7.477, 3.274, 0.559], [6.616, 8.111, 2.587], [6.57, 10.149, 4.791], [8.718, 4.715, 3.103], [6.515, 5.819, 7.837], [3.358, 6.331, 8.222], [9.924, 6.323, 7.855], [4.153, 4.75, 2.939], [9.199, 2.022, 4.531], [5.904, 6.883, 4.816], [7.826, 0.876, 2.422], [9.586, 7.681, 1.924], [6.062, 2.949, 8.085], [7.923, 7.952, 7.132], [4.301, 1.125, 6.764], [4.03, 9.206, 9.156], [1.301, 6.867, 9.915], [4.499, 4.403, 10.03], [8.271, 4.25, 6.1], [2.987, 5.867, 5.223], [1.79, 0.759, 4.955], [7.833, 0.26, 7.631], [4.244, 9.502, 1.411], [1.267, 5.076, 2.114], [0.679, 2.172, 2.325], [9.464, 1.106, 10.052], [1.583, 8.325, 3.747], [1.548, 9.634, 0.964], [7.242, 9.116, 10.241], [0.026, 1.813, 7.165], [4.942, 2.156, 1.824], [2.705, 3.426, 7.488]], "Li": [[1.659, 7.889, 6.529], [0.184, 3.931, 9.81], [6.45, 5.718, 1.903], [6.31, 2.911, 4.388], [4.157, 8.638, 6.16], [4.065, 9.283, 3.782], [2.64, 3.203, 4.498], [9.961, 6.782, 5.111], [8.401, 5.992, 10.23], [3.815, 6.867, 1.033], [4.074, 1.505, 4.01], [2.253, 2.373, 0.043], [9.489, 9.316, 5.254], [0.689, 4.477, 5.294]], "O": [[4.58, 5.802, 4.335], [3.631, 6.872, 6.563], [9.926, 5.974, 2.543], [4.957, 8.04, 2.081], [4.711, 3.136, 3.309], [2.445, 4.394, 6.036], [10.007, 3.53, 3.749], [4.373, 2.693, 7.65], [9.63, 7.825, 6.706], [6.603, 1.369, 7.876], [7.584, 9.016, 8.544], [2.054, 6.204, 1.087], [1.221, 2.652, 8.107], [3.276, 7.635, 9.483], [1.604, 6.865, 4.722], [5.502, 8.6, 4.741], [5.487, 9.4, 10.227], [2.346, 9.363, 4.973], [2.771, 1.717, 6.018], [10.109, 8.527, 3.392], [6.821, 4.222, 7.117], [7.068, 6.71, 3.487], [1.024, 3.539, 1.29], [1.45, 6.801, 8.085], [9.449, 0.708, 8.282], [0.427, 8.291, 0.557], [6.221, 3.72, 9.656], [7.534, 1.451, 4.273], [9.486, 1.304, 2.831], [7.732, 9.592, 6.103], [7.668, 4.352, 4.474], [5.104, 5.879, 8.811], [0.732, 0.944, 0.746], [3.05, 10.04, 0.127], [0.138, 0.883, 5.549], [8.225, 0.172, 0.66], [10.124, 5.798, 9.618], [4.746, 5.244, 1.367], [7.187, 9.642, 3.101], [8.052, 6.486, 8.37], [4.018, 2.813, 0.516], [2.469, 8.97, 2.337], [3.04, 4.622, 8.854], [8.916, 2.741, 10.03], [7.848, 7.812, 1.168], [1.935, 1.653, 3.46], [2.455, 4.771, 3.397], [5.229, 0.915, 5.322], [4.068, 9.856, 7.585], [6.73, 2.096, 1.646], [4.569, 0.572, 2.467], [6.652, 6.876, 6.404], [9.654, 5.256, 6.431], [7.873, 4.641, 1.551], [9.011, 2.674, 6.276]]}}, "run_times": ["melt and quench on the learned potential PET-MAD-S 1.6 (with VASP's single points, to correct its pressure), 6 runs (100 to 101 atoms): 3,190 to 6,547 s each on 4 vCPUs (AMD EPYC, Intel Xeon).", "r²SCAN+rVV10 relaxation in VASP, 6 runs (100 to 101 atoms): 152 to 332 s each on 16 vCPUs (AMD EPYC, Intel Xeon).", "r²SCAN response to a field in VASP, 4 runs (100 to 101 atoms): 584 to 834 s each on 16 vCPUs (AMD EPYC, Intel Xeon).", "r²SCAN+rVV10 force constants in VASP, 4 runs (100 to 101 atoms): 343 to 790 s each on 16 vCPUs (AMD EPYC, Intel Xeon).", "r²SCAN+rVV10 elastic constants in VASP, 6 runs (100 to 101 atoms): 437 to 972 s each on 16 vCPUs (AMD EPYC, Intel Xeon).", "HSE06 levels in VASP, 4 runs (100 to 101 atoms): 89 to 107 s each on 16 vCPUs (AMD EPYC, Intel Xeon).", "r²SCAN optical spectrum in VASP, 4 runs (100 to 101 atoms): 271 to 508 s each on 16 vCPUs (AMD EPYC, Intel Xeon)."]}